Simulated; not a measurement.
{"formula": "Ca4Ti3SnSi4O20", "space_group": "P-1", "property": "spin–orbit splittings at the band edges", "method": {"name": "r²SCAN with spin–orbit coupling", "program": "dft", "known_error": "In our tests on 11 semiconductors with no atom heavier than tellurium, r²SCAN's split-off energies were typically 5% under the measured ones (in Carrier and Wei, arXiv:cond-mat/0403409), while its gaps are usually too narrow, and its spin splittings have had only one test against measurement (Sakano et al., arXiv:1205.3005)."}, "notes": ["The bands, and so the gap, were made self-consistent with spin–orbit coupling, with no atom moved.", "The crystal has an inversion, which with time reversal keeps every level twofold, so no band's spins are split.", "But for a few atoms, the crystal's cell is nearly 2 copies of a smaller one. The smaller cell's bands and phonon branches are folded into this one's zone, so a gap may be direct, or a state or mode lie at Γ, only by that folding.", "Coordinates of k are in the reciprocal axes of the conventional cell.", "The remaining notes are on the crystal's structure and ground state.", "In a wide-gap oxide of Ti, V, Nb, Ta, Mo or W, the gap in r²SCAN is typically 0 to 15% below the measured edge of absorption, by our tests."], "structure": {"cell": {"a": 5.46, "b": 5.493, "c": 13.005, "alpha": 92.21, "beta": 92.6, "gamma": 105.9}, "sites": [["Ca", "2i", 0.0366, 0.7052, 0.3649], ["Ca", "2i", 0.4607, 0.8037, 0.1268], ["Ti", "1a", 0, 0, 0], ["Ti", "2i", 0.247, 0.2538, 0.2472], ["Sn", "1h", 0.5, 0.5, 0.5], ["Si", "2i", 0.1955, 0.5544, 0.8776], ["Si", "2i", 0.3055, 0.9402, 0.6282], ["O", "2i", 0.0811, 0.5077, 0.1875], ["O", "2i", 0.0941, 0.9534, 0.712], ["O", "2i", 0.1953, 0.055, 0.1243], ["O", "2i", 0.2078, 0.33, 0.9547], ["O", "2i", 0.2369, 0.6677, 0.5626], ["O", "2i", 0.2544, 0.8259, 0.9439], ["O", "2i", 0.2846, 0.1578, 0.549], ["O", "2i", 0.291, 0.4467, 0.3695], ["O", "2i", 0.414, 0.546, 0.7965], ["O", "2i", 0.415, 1.0003, 0.3092]], "relaxed_in": "r²SCAN", "starting_structure": "a calculated one from the Materials Project"}, "values": {"r²SCAN_gap_without_the_coupling_eV": 3.64, "r²SCAN_gap_with_the_coupling_eV": 3.64, "valence_top_at": "near k = (0.17, 0.23, 0.19)", "conduction_bottom_at": "Γ", "valence_spin_splitting_meV": 0, "valence_spin_splitting_coefficient_α_eV_Å": 0, "conduction_spin_splitting_meV": 0, "conduction_spin_splitting_coefficient_α_eV_Å": 0}, "ground_state": {"method": "r²SCAN", "program": "dft", "energy_above_hull_meV_per_atom": 1, "magnetic_order": "none"}, "notes_on_the_results": {"notes": ["Without the coupling, neither edge is a threefold level that lies clear of the other bands, so no split-off energy is given."]}, "run_times": {"this_property": ["r²SCAN+SOC single point with band energies (32 atoms, 30 k-points, with a search for the band edges over many further k-points): 40 s on 16 vCPUs (AMD EPYC)."]}}